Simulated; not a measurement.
{"formula": "Ba2LaNb0.75Bi0.25O6", "space_group": "C2/m", "property": "random alloy", "of": {"alloy": "Ba2LaNb1-xBixO6", "x": 0.25}, "method": {"name": "r²SCAN on a special quasirandom cell of 120 atoms, at 0 K and without the entropy of mixing; the gap is HSE06's without spin–orbit coupling, self-consistent on one k-point, plus what a dense mesh adds in the end members, and with degenerate band edges averaged", "program": "The DFT code, and icet 4.0 for the arrangement"}, "notes": ["In our tests two codes' mixing energies differed by up to 1.3 meV per atom, which here would be 0.07 eV in the interaction parameter.", "The cell holds only 3 Bi atoms, so it is a rough stand-in for a random alloy.", "The distances are means over each shared site's 6 nearest atoms.", "Coordinates of k are in the reciprocal axes of the conventional cell."], "caution": "Some of these results are doubtful; see the notes after them.", "structure": {"cell": {"a": 10.575, "b": 6.121, "c": 6.196, "beta": 125.13}, "sites": [["Ba", "4i", 0.2477, 0, 0.7403], ["La", "2a", 0, 0, 0], [{"Nb": 0.75, "Bi": 0.25}, "2d", 0, 0.5, 0.5], ["O", "4i", 0.2718, 0, 0.1983], ["O", "8j", 0.0408, 0.2669, 0.3138]], "relaxed_in": "r²SCAN", "starting_structure": "one between the relaxed Ba2LaNbO6 and Ba2LaBiO6, both begun in the structure of Ba2LaNbO6, which is a measured one from the Crystallography Open Database"}, "values": {"band_gap_eV": 4.04, "band_gap_with_spin_orbit_eV": 4.07, "gap_type": null, "bowing_at_this_x_eV": null, "end_members_gaps_in_this_structure_eV": {"Ba2LaNbO6": 4.58, "Ba2LaBiO6": 3.5}, "mixing_energy_meV_per_atom": 1.1, "interaction_parameter_eV_per_shared_site": 0.058, "formation_energy_eV_per_atom": -3.12, "density_g_per_cm3": 6.39, "volume_Å3_per_atom": 16.4, "volume_above_vegards_law_percent": 0.0, "mean_nearest_neighbour_distances_Å": {"Nb–O": 2.01, "Bi–O": 2.1}}, "ground_state": {"method": "r²SCAN", "program": "dft", "energy_above_hull_meV_per_atom": 1}, "notes_on_the_results": {"notes": ["The conduction bottom has only 25% of its weight at zone-boundary point k = (1, 0, 0), unlike an end member's, so the gap counts as neither direct nor indirect. It may be narrower in a larger cell.", "The gap with spin–orbit coupling is HSE06's, plus the 0.03 eV that the coupling adds to r²SCAN's gap in this cell.", "The bowing has no value, since a band edge is unlike the end members'. Taken as they stand, the gaps would give 1.68 eV.", "That figure is of the gap from near k = (0.68, 0.3, −0.59) to zone-boundary point k = (1, 0, 0), which is 4.58 eV in Ba2LaNbO6 and 3.68 in Ba2LaBiO6.", "The structure is the supercell's average, in Ba2LaNbO6's symmetry, and the atoms lie up to 0.08 Å from its sites. A learned potential took the relaxation's first steps, and DFT finished it.", "The formation energy is relative to bcc Ba, double hcp La, rhombohedral Bi, bcc Nb and O₂ molecules."], "on_the_method": {"known_error": "In our tests on 35 oxides of early transition metals to which it gave over 4 eV, HSE06's gap was always wider than the measured one, mostly an edge of absorption, by 1.0 eV on average."}}, "run_times": {"this_property": ["r²SCAN single point, 3 runs (10 atoms): from 14 s (60 k-points, spin-polarised) to 17 s (6×6×6 k-mesh) on 4 vCPUs (AMD EPYC), summing to 46 s.", "r²SCAN relaxation, 2 runs (10 atoms): 10 s (48 k-points, 5 steps) and 14 s (60 k-points, 4 steps) on 4 vCPUs (AMD EPYC).", "r²SCAN single point with band energies (10 atoms, 60 k-points, bands at 135 k-points): 6 s on 16 vCPUs (AMD EPYC).", "r²SCAN single point with band energies, 2 runs (10 atoms, 60 k-points): 10 s (bands at 49 k-points) and 10 s (bands at 45 k-points) on 4 vCPUs (AMD EPYC).", "The learned potential PET-MAD, first guess at the structure, which DFT may not use (10 atoms): 12 s on 4 vCPUs (AMD EPYC).", "r²SCAN single point, 4 runs (10 atoms): from 13 s (60 k-points, spin-polarised) to 36 s (6×6×6 k-mesh) on 4 vCPUs (Intel Xeon), summing to 76 s.", "r²SCAN relaxation (10 atoms, 60 k-points, 5 steps): 15 s on 4 vCPUs (Intel Xeon).", "r²SCAN relaxation (120 atoms, 2×2×2 k-mesh, 5 steps): 3.5 min on 16 vCPUs (Intel Xeon).", "r²SCAN single point with band energies, 5 runs (10 atoms): from 7 s (12 k-points, bands at 8 k-points) to 42 s (60 k-points, bands at 116 k-points) on 4 vCPUs (Intel Xeon), summing to 80 s.", "r²SCAN single point with band energies (120 atoms, 1 k-point, bands at 13 k-points): 2.3 min on 16 vCPUs (Intel Xeon).", "The learned potential PET-MAD, relaxations of the shaken end members, with the choice of their supercell (120 atoms): 65 s on 4 vCPUs (Intel Xeon).", "HSE06 single point with band energies, 4 runs (10 atoms, bands at 8 k-points): from 13 s (60 k-points) to 50 s (12 k-points) on 16 vCPUs (Intel Xeon), summing to 1.7 min.", "icet and the learned potential PET-MAD, search for a special quasirandom structure, and its relaxation to start DFT from (120 atoms): 36 s on 4 vCPUs (Intel Xeon).", "r²SCAN+SOC single point with band energies, 2 runs (10 atoms, 12 k-points, bands at 8 k-points): 18 s each on 4 vCPUs (Intel Xeon).", "r²SCAN+SOC single point with band energies (120 atoms, 1 k-point, bands at 2 k-points): 4.1 min on 16 vCPUs (Intel Xeon).", "HSE06 single point with unfolded bands (120 atoms, 1 k-point, bands at 8 k-points): 2.5 h on 16 vCPUs (Intel Xeon).", "Together these used 44 vCPU-hours.", "Its runs, timed or not, include those on its pure end members."]}}